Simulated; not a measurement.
{"formula": "BaCrSeO6", "space_group": "C2", "property": "piezoelectric response", "method": {"name": "r²SCAN, from the Berry phases and stresses of strained cells, the Born charges and the vibrations at Γ, at 0 K, with those charges from Berry phases, and with the electronic permittivity in HSE06, in its magnetic order and averaged over that order's domains", "program": "dft", "known_error": "In our tests of r²SCAN on three crystals like wurtzite, d₃₃ was 2 to 20% from the measured one, and a soft crystal's coefficients, or those whose electrons' and atoms' parts largely cancel, can be much further off; none of those tests was on a magnet."}, "notes": ["Perturbation theory here doesn't take r²SCAN with spin, so the electronic permittivity, on which k² and g rest in part, is HSE06's. In our tests HSE06's electronic permittivity was 5% below the measured one in MnO, and 7 to 25% below PBEsol+U's in four oxides.", "The coefficients are the independent ones of one structural domain, in Voigt's notation, with x along a and y in the plane of a and b. e is for a held strain, and d for a free crystal. Both change sign in the inverted crystal.", "The remaining notes are on the crystal's structure and ground state.", "r²SCAN can choose the wrong magnetic order, or give one to a crystal that really has none."], "caution": "The crystal's structure or ground state is in some doubt; see the notes after the results.", "structure": {"cell": {"a": 5.05, "b": 8.49, "c": 5.776, "beta": 91.51}, "sites": [["Ba", "2a", 0, 0, 0], ["Cr", "2b", 0, 0.6727, 0.5], ["Se", "2b", 0, 0.3296, 0.5], ["O", "4c", 0.1106, 0.4887, 0.68], ["O", "4c", 0.183, 0.1935, 0.6797], ["O", "4c", 0.2078, 0.8007, 0.6839]], "relaxed_in": "r²SCAN", "starting_structure": "a calculated one from the Alexandria database"}, "values": {"largest_longitudinal_e_C_per_m2": 0.55, "largest_longitudinal_d_pC_per_N": 11.2, "largest_shear_d_pC_per_N": 28.8, "size_of_hydrostatic_d_pC_per_N": 1.9, "largest_longitudinal_g_mV_m_per_N": 82.8, "largest_thickness_coupling_k2_percent": 1.1, "largest_shear_thickness_coupling_k2_percent": 8.8, "largest_clamped_film_e31f_C_per_m2": 0.82, "largest_harvesting_figure_GPa": 5.2, "e_C_per_m2": {"e14": 0.09, "e16": 0.58, "e21": 0.09, "e22": 0.31, "e23": 0.18, "e25": -0.05, "e34": 0.06, "e36": 0.05}, "d_pC_per_N": {"d14": 18.5, "d16": 24.1, "d21": -0.4, "d22": 1.3, "d23": 1.0, "d25": -0.4, "d34": 3.9, "d36": 3.3}, "elastic_constants_GPa": {"C11": 245, "C12": 101, "C13": 57.1, "C22": 224, "C23": 53.2, "C33": 141, "C44": 35.8, "C55": 39.7, "C66": 42.0, "C15": 19.8, "C25": -19.3, "C35": 2.6, "C46": -23.6}}, "ground_state": {"method": "r²SCAN", "program": "dft", "energy_above_hull_meV_per_atom": 149, "magnetic_order": "antiferromagnetic"}, "notes_on_the_results": {"notes": ["The longitudinal e is largest in size along (x, y, z) = (0.74, 0.67, 0.07), at +0.55 C/m². Of that, +0.03 comes from the electrons with the atoms held, and +0.52 from the atoms' shifts, to which the vibration at 329 cm⁻¹ (66% O and 32% Cr, by kinetic energy) gives +0.41.", "A plate's most nearly longitudinal thickness vibration has a coupling k² of up to 1.1%, with the plate's normal along (x, y, z) = (0.62, 0.73, 0.29). Along it, the static permittivity with the cell held is 14.1, and the stiffness against stretching is 176 GPa. A shear thickness vibration's k² is up to 8.8%, with the normal along (x, y, z) = (0.83, 0.00, 0.56). Its motion is along (x, y, z) = (0.00, 1.00, 0.00), with an e of 0.48 C/m² in size and a stiffness at zero field of 18.0 GPa. The static permittivity along that normal is 14.7.", "In a film that its substrate holds in the plane, the transverse coefficient e₃₁,f, which is the charge on its faces for a stretch in the plane, is up to 0.82 C/m² in size, with the film's normal along (x, y, z) = (0.80, 0.37, 0.47). With that normal, e₃₁,f is −0.82 C/m² for a stretch along (x, y, z) = (−0.36, 0.93, −0.10), against −0.22 for one across that. Of the −0.82, −0.03 comes from the electrons with the atoms held, and −0.79 from the atoms' shifts, to which the vibration at 329 cm⁻¹ (66% O and 32% Cr, by kinetic energy) gives −0.76. The harvesting figure e₃₁,f²/ε is up to 5.2 GPa, with the normal along (x, y, z) = (0.71, 0.32, 0.63), where e₃₁,f is 0.80 C/m² in size and the film's relative permittivity is 14.1.", "In size, the largest longitudinal d is 11.2 pC/N, along (x, y, z) = (0.74, 0.59, 0.33). The largest voltage coefficient g of a plate with electrodes on its faces, which is d over the free crystal's permittivity, both along its normal, is 82.8 mV m/N, along (x, y, z) = (0.63, 0.63, 0.46). The largest shear coefficient of any cut is 28.8 pC/N in size, with the field along (x, y, z) = (0.92, 0.00, 0.40), and the shear in a plane that contains the field. The hydrostatic coefficient, which is the polarisation that an equal pressure on all sides gives, is 1.9 pC/N in size. For a field along the polar axis, in whichever sense gives the larger result, the least of the three principal strain coefficients is −1.6 pC/N.", "For comparison, the crystal was relaxed again and calculated wholly in PBEsol, with a U of 2.8 eV on Cr. Its volume there is 0.9% smaller. Its gap on the k-mesh is then 1.12 eV. That gives a largest longitudinal e of 0.67 C/m² and d of 18.7 pC/N. That relaxation, and any run in PBEsol with phonons or Berry phases, count in this record's times, but not in its values.", "The remaining notes are on the crystal's structure and ground state.", "Without a U, the gap in r²SCAN of a compound with moments on an open d shell can be several times too narrow."]}, "run_times": {"this_property": ["r²SCAN finite-difference Γ-point phonons with their ground state (18 atoms, 96 k-points, spin-polarised): 8.1 min on 16 vCPUs (AMD EPYC).", "r²SCAN single point with Berry-phase polarisation, 68 runs (18 atoms, spin-polarised): from 23 s (200 k-points) to 2.0 min (324 k-points) on 16 vCPUs, summing to 49 min.", "HSE06 single point (18 atoms, 45 k-points, spin-polarised): 2.2 min on 16 vCPUs (Intel Xeon).", "HSE06 DFPT permittivity and Born charges with their ground state (18 atoms, 45 k-points, further k-points of its own for the field's response, spin-polarised): 8.9 min on 32 vCPUs (Intel Xeon).", "PBEsol+U single point, 4 runs (18 atoms, spin-polarised): from 18 s (24 k-points, light settings) to 41 s (45 k-points) on 4 vCPUs (Intel Xeon), summing to 1.7 min.", "PBEsol+U search for the lowest filling of the orbitals, 2 runs (18 atoms, 12 k-points, spin-polarised, light settings): 16 to 59 s each on 4 vCPUs (Intel Xeon).", "PBEsol+U relaxation, 2 runs (18 atoms, spin-polarised): 19 s (45 k-points, 10 steps) and 54 s (200 k-points, 2 steps) on 16 vCPUs.", "PBEsol+U single point with band energies, 3 runs (18 atoms, 200 k-points, spin-polarised): from 26 s (bands at 52 k-points) to 70 s (bands at 186 k-points) on 16 vCPUs, summing to 2.1 min.", "PBEsol+U DFPT Γ-point phonons, permittivity and Born charges with their ground state (18 atoms, 96 k-points, further k-points of its own for the field's response, spin-polarised): 4.8 min on 16 vCPUs (Intel Xeon).", "PBEsol+U single point with Berry-phase polarisation, 13 runs (18 atoms, 175 k-points, spin-polarised): 21 to 59 s each on 16 vCPUs, summing to 7.6 min.", "Together these used 25 vCPU-hours."]}}